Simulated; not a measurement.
{"formula": "YCo5P3", "space_group": "Pnma", "property": "orbital make-up of the electronic states", "method": {"name": "r²SCAN, with Löwdin's projections of the states", "program": "our DFT code", "known_error": "In our tests on 61 crystals, our DFT code and VASP agreed within 0.05 eV on a centre and 1 point on a share nine times in ten, but another choice of orbitals often changes a share by 10 to 60% of itself, and typically moves a centre by 0.1 eV, or by 0.3 for an early metal's d and 0.7 for a metal's p."}, "notes": ["Our DFT code projects the states on free atoms' orbitals, made orthogonal by Löwdin's method, and our own script averages over energy, so counts and shares are approximate.", "A shell's centre is the mean energy of the middle 80% of its filled states, over all its element's atoms, and its marks are the means around their 10% and 90% points. Its count includes its share of the bonds, so a formally empty shell has one too.", "Energies are from the Fermi level, and states are counted down to −12 eV, or −17 for Y 4d and P 3p. A shell may have gaps between its marks, so its centre is a mean and needn't be a level. Weight in a distant band can pull a mark far out, and the centre too.", "Densities of states are of both spins, and are converged to about 5%, except beside narrow peaks and in dips. Those at the Fermi level are averaged over about 0.1 eV, so beside a steep edge they take in its tail.", "The rest of the states lies in shells that aren't named, such as most elements' outer s, or in no orbital, as between the atoms. Most metals' empty p shells aren't projected on, so their neighbours' counts and shares take in part of that weight.", "The d shell of Y is wide enough to take in part of the neighbours' states, so its weight in the filled states and at the Fermi level can be too high.", "The remaining notes are on the crystal's structure and ground state.", "r²SCAN can give a metal moments that are too large, or that the real one lacks, and can choose the wrong order."], "caution": "The crystal's structure or ground state is in some doubt; see the notes after the results.", "values": {"filled_shells": {"Y 4d": {"electrons_per_atom": 2.5, "centre_eV": -3.57, "lower_mark_eV": null, "upper_mark_eV": -0.6}, "Co 3d": {"electrons_per_atom": 7.9, "centre_eV": -2.13, "lower_mark_eV": -4.7, "upper_mark_eV": -0.7}, "P 3p": {"electrons_per_atom": 3.7, "centre_eV": -5.26, "lower_mark_eV": -7.1, "upper_mark_eV": -2.5}}, "states_at_the_fermi_level_per_eV_per_atom": 0.38, "mean_states_per_eV_per_atom_in_ranges_from_the_fermi_level": {"−1.5 to 0 eV": 1.19, "−0.3 to 0 eV": 0.48, "0 to 0.3 eV": 0.24, "0 to 1.5 eV": 0.5}, "shares_at_the_fermi_level_percent": {"Co 3d": 75, "P 3p": 11, "Y 4d": 8, "the rest": 6}, "states_at_the_fermi_level_per_eV_per_atom_of_its_element": {"Y 4d": 0.27, "Co 3d": 0.51, "P 3p": 0.13}}, "structure": {"cell": {"a": 11.66, "b": 3.652, "c": 10.189}, "sites": [["Y", "4c", 0.202, 0.25, 0.0821], ["Co", "4c", 0.1756, 0.25, 0.7792], ["Co", "4c", 0.1974, 0.25, 0.3829], ["Co", "4c", 0.4328, 0.25, 0.9673], ["Co", "4c", 0.488, 0.25, 0.5935], ["Co", "4c", 0.4918, 0.25, 0.2124], ["P", "4c", 0.1127, 0.25, 0.5809], ["P", "4c", 0.3674, 0.25, 0.7717], ["P", "4c", 0.3919, 0.25, 0.3971]], "relaxed_in": "r²SCAN", "starting_structure": "a calculated one from the Materials Project"}, "ground_state": {"method": "r²SCAN", "program": "our DFT code", "energy_above_hull_meV_per_atom": 0, "magnetic_order": "antiferromagnetic", "kind_of_order_is_decided_in_this_method": false}, "notes_on_the_results": {"notes": ["Part of Y 4d lies far down, among the s bands, which pull its lower mark down to −10.1 eV, so that isn't given as a value.", "Within 1.5 eV of the Fermi level the density of states, per eV and atom and averaged over about 0.1 eV, is highest (1.72) at −1.25 eV. Within 1.5 eV of the Fermi level it is lowest (0.17) at +0.30 eV.", "The remaining notes are on the crystal's structure and ground state.", "The magnetic order is undecided, since the lowest states are too close to rank with confidence."]}, "run_times": {"this_property": ["Our DFT code, r²SCAN single point with density of states (36 atoms, 120 k-points, 756-point k-mesh for the density of states, spin-polarised): 22 min on 16 vCPUs (AMD EPYC)."]}}